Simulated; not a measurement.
{"formula": "SrCd2Sb2", "space_group": "P-3m1", "property": "relaxed structure and ground state", "method": {"name": "BLYP", "program": "dft", "in_general": "The crystal is relaxed with density functional theory in a plane-wave PAW code, using BLYP, a GGA functional, with spin. DFT starts from a learned potential's guess (PET-MAD or PET-OMat) where that lies near the starting structure, and from the starting structure too where the guess goes far. A few collinear magnetic orders are tried wherever a moment survives, and the relaxation keeps the starting symmetry unless such an order lowers it. All this is at 0 K, for perfectly ordered crystals, without zero-point energy, spin–orbit coupling, a Hubbard U or long-range dispersion forces."}, "structure": {"cell": {"a": 4.893, "c": 8.099}, "sites": [["Sr", "1a", 0, 0, 0], ["Cd", "2d", "1/3", "2/3", 0.3654], ["Sb", "2d", "1/3", "2/3", 0.7491]], "relaxed_in": "BLYP", "starting_structure": "a measured one from the Crystallography Open Database", "before_relaxation": {"space_group": "P-3m1", "cell": {"a": 4.709, "c": 7.822}, "sites": [["Sr", "1a", 0, 0, 0], ["Cd", "2d", "1/3", "2/3", 0.3692], ["Sb", "2d", "1/3", "2/3", 0.7492]]}}, "values": {"volume_Å3_per_atom": 33.58, "density_g_per_cm3": 5.5, "formation_energy_eV_per_atom": -0.551, "band_gap_eV": 0.0, "magnetic_order": "none"}, "measured": ["Measured at an unlisted temperature: a = 4.709 Å and c = 7.822 Å (Zeitschrift für Naturforschung B 33, 382, 1978; COD 7221362). The relaxed volume is 11.8% larger. In the measured cell, the relaxed fractional coordinates put every atom within 0.03 Å of its measured place."], "notes_on_the_results": {"notes": ["Relaxed SrCd₂Sb₂: space group P-3m1, 5 atoms in the primitive cell, 33.58 Å³ per atom, 5.50 g/cm³", "Neighbours: Sr has 6 Sb at 3.48 Å and 6 Cd at 4.09 Å. Cd has 4 Sb (3 at 2.97 and 1 at 3.11 Å), 3 Cd at 3.57 Å and 3 Sr at 4.09 Å. Sb has 4 Cd (3 at 2.97 and 1 at 3.11 Å) and 3 Sr at 3.48 Å.", "Formation energy: −0.551 eV per atom, from fcc Sr (space group Fm-3m), hcp Cd (space group P6_3/mmc) and rhombohedral Sb (space group R-3m).", "Magnetism: no moments. No lower state came from starting with parallel spins.", "Band gap (BLYP): none, as the valence and conduction bands overlap, by at least 0.26 eV. The density of states at the Fermi level, averaged over about 0.1 eV, is 0.04 per eV per atom."]}, "run_times": {"this_calculation": ["BLYP single point, 5 runs (5 atoms): from 7 s (75 k-points, spin-polarised) to 14 s (600 k-points) on 4 vCPUs (Intel Xeon), summing to 48 s.", "BLYP relaxation (5 atoms, 288 k-points, 5 steps): 16 s on 4 vCPUs (Intel Xeon).", "BLYP single point with band energies, 2 runs (5 atoms, 320 k-points): 9 s (bands at 9 k-points) and 20 s (bands at 161 k-points) on 4 vCPUs (Intel Xeon).", "BLYP single point with band energies (5 atoms, 320 k-points, bands at 542 k-points): 10 s on 16 vCPUs (AMD EPYC).", "Together these used 8.9 vCPU-minutes."]}}